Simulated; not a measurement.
{"formula": "MnPd", "space_group": "P4/mmm", "property": "shifts of the vibrations at Γ with pressure", "method": {"name": "harmonic modes at Γ, from force constants by displacements in r²SCAN, in cells with 2% less and more volume, with the shape and atoms relaxed, in the same magnetic order", "program": "The DFT code, with our own scripts for the modes and their slopes", "known_error": "In our only test on a metal, Sb, the slope was nearly twice the measured one, while in 14 insulators without moments, half of 62 measured slopes, all under 10 cm⁻¹ per GPa, were met within 0.4."}, "notes": ["A Grüneisen parameter is −d ln ν/d ln V, and a slope is that times the frequency over the bulk modulus, both at zero pressure and 0 K.", "In our tests, two codes' Grüneisen parameters differed by up to 0.15 for lines above 170 cm⁻¹, and mostly by up to 0.4 for those from 90 to 150, and none under 90 was compared.", "The k-points can move a metal's low modes far: in our tests a denser mesh raised one by half in one metal, and made a large imaginary one real in another.", "The remaining notes are on the crystal's structure and ground state.", "r²SCAN can give a metal moments that are too large, or that the real one lacks, and can choose the wrong order.", "r²SCAN's large moments on Mn made several metals' volumes over 5% too large in our tests."], "caution": "Some of these results are doubtful; see the notes after them.", "values": {"highest_mode_slope_cm-1_per_GPa": 3.6, "highest_mode_gruneisen_parameter": 2.27, "least_gruneisen_parameter_of_modes_from_50_cm-1": 1.86, "modes": [{"frequency_cm-1": 179, "symmetry": "Eu", "allowed_in": "infrared", "gruneisen_parameter": 1.86, "slope_cm-1_per_GPa": 2.4, "kinetic_energy_and_motion": "Mn 66%, Pd 34%"}, {"frequency_cm-1": 224, "symmetry": "A2u", "allowed_in": "infrared", "gruneisen_parameter": 2.27, "slope_cm-1_per_GPa": 3.6, "kinetic_energy_and_motion": "Mn 66%, Pd 34%"}], "bulk_modulus_GPa": 141, "percent_change_of_axes_for_1_percent_of_volume": {"a": 0.4, "c": 0.2}}, "structure": {"cell": {"a": 2.847, "c": 3.626}, "sites": [["Mn", "1a", 0, 0, 0], ["Pd", "1d", 0.5, 0.5, 0.5]], "relaxed_in": "r²SCAN", "starting_structure": "a measured one from the Crystallography Open Database"}, "ground_state": {"method": "r²SCAN", "program": "dft", "energy_above_hull_meV_per_atom": 0, "magnetic_order": "antiferromagnetic"}, "notes_on_the_results": {"notes": ["If it's really a metal, free electrons largely hide the infrared lines.", "A separate calculation of its harmonic spectrum, by frozen waves, found no imaginary mode at its own wavevectors."]}, "run_times": {"this_property": ["r²SCAN relaxation in a fixed cell, 5 runs (4 atoms, 3,528 k-points, spin-polarised, 1 step): 8 to 13 s each on 16 vCPUs (AMD EPYC), summing to 56 s.", "r²SCAN finite-difference Γ-point phonons with their ground state, 3 runs (4 atoms, 3,328 k-points, spin-polarised): 3.0 to 3.8 min each on 16 vCPUs (AMD EPYC), summing to 9.9 min.", "Together these used 2.9 vCPU-hours."]}}